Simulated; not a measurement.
{"formula": "Mg8AgAu2", "space_group": "C2/m", "property": "electric field gradients and quadrupole couplings", "method": {"name": "r²SCAN", "program": "dft", "known_error": "These runs use's own PAW data, which differ from the ground state's."}, "notes": ["The gradients are for atoms at rest. Vzz is the tensor's principal value of largest size. A coupling is the size of eQVzz/h, for the isotope's tabulated quadrupole moment Q (Stone, IAEA, INDC(NDS)-0833, 2021). A site's number counts its element's sites in the structure's order.", "Spin–orbit coupling is left out, which can move the gradients at and beside Au. In our tests it moved some heavy elements' by next to nothing, and Bi's in Bi₂Se₃ by over half."], "caution": "Some of these results are doubtful; see the notes after them.", "values": {"sites": {"Mg1": {"Vzz_1e21_V_per_m2": -2.48, "asymmetry": 0.93, "isotope": "25Mg", "quadrupole_coupling_size_MHz": 11.9, "highest_NQR_line_MHz": 3.19}, "Mg2": {"Vzz_1e21_V_per_m2": 0.91, "asymmetry": 0.0, "isotope": "25Mg", "quadrupole_coupling_size_MHz": 4.39, "highest_NQR_line_MHz": 1.32}, "Mg3": {"Vzz_1e21_V_per_m2": 1.2, "asymmetry": 0.81, "isotope": "25Mg", "quadrupole_coupling_size_MHz": 5.79, "highest_NQR_line_MHz": 1.58}, "Ag": {"Vzz_1e21_V_per_m2": 2.56, "asymmetry": 0.45}, "Au": {"Vzz_1e21_V_per_m2": 11.0, "asymmetry": 0.15, "Vzz_axis": "at 74° to its shortest bond (to Mg)", "isotope": "197Au", "quadrupole_coupling_size_MHz": 146, "highest_NQR_line_MHz": 73.2}}}, "structure": {"cell": {"a": 7.894, "b": 12.25, "c": 4.983, "beta": 107.28}, "sites": [["Mg", "4g", 0, 0.2305, 0], ["Mg", "4i", 0.3784, 0, 0.1932], ["Mg", "8j", 0.1969, 0.122, 0.5941], ["Ag", "2a", 0, 0, 0], ["Au", "4h", 0, 0.3109, 0.5]], "relaxed_in": "r²SCAN", "starting_structure": "a calculated one from the Alexandria database"}, "ground_state": {"method": "r²SCAN", "program": "dft", "energy_above_hull_meV_per_atom": 94, "magnetic_order": "none"}, "notes_on_the_results": {"notes": ["By Löwdin's projections in the DFT code, Au's d orbitals hold 9.85 electrons, and dxy + dx²−y² − (dxz + dyz)/2 − dz² is −0.02, with z along the axis of Vzz. These counts move charge from anions to cations, so they compare only between sites with like neighbours, and to about 0.03 electron. A positive imbalance makes Vzz more positive, but uneven p orbitals, which aren't counted, often outweigh it.", "The gradient at Au is less sure than the known error says. Those of linear gold(I) were 11 to 38% too small, and those of square-planar gold(III) up to 1.9 mm/s off, most of all where the measured one is near zero.", "At Mg1, Mg2, Mg3 and Ag, a coarser mesh of k-points may change the gradient by up to a quarter, or by 0.04 × 10²¹ V/m² where it is small.", "Where the asymmetry is near 1, Vzz's sign and axis say little."]}, "run_times": {"this_property": ["r²SCAN single point with electric field gradients (11 atoms, 896 k-points): 2.1 min on 4 vCPUs (Intel Xeon).", "r²SCAN single point with electric field gradients on a coarser k-mesh as a check (11 atoms, 384 k-points): 67 s on 4 vCPUs (Intel Xeon).", "r²SCAN single point (11 atoms, 384 k-points): 24 s on 16 vCPUs (Intel Xeon).", "Together these used 19 vCPU-minutes."]}}